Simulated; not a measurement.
{"formula": "Cu3Sn", "space_group": "Cmcm", "property": "lattice thermal conductivity", "of": {"temperature_K": 600}, "method": {"name": "the phonons' Boltzmann equation with three-phonon, four-phonon and isotope scattering but none by electrons, and wave-like tunnelling between branches, on forces from r²SCAN", "program": "The DFT code, phono3py 4.13 and FourPhonon 1.3, with our own scripts for the force constants", "known_error": "In our tests near 300 K, some in PBEsol, crystals that were too anharmonic for this method or had imaginary modes came out at 0.3 to 4 times the measured value."}, "notes": ["In r²SCAN the crystal has no gap, or one of under 0.1 eV. Heat that electrons carry, which is most of a good metal's, is left out, and so is their scattering of phonons. In our test, InAs, InSb and black phosphorus, whose calculated gaps are under 0.1 eV, came within 13% of their measured conductivities. Cu, TiC and θ-TaN came within 15% of the lattice's part in published calculations that have that scattering, but W was 4 times as high. Al was about 2 to 3.5 times as high as published even without it.", "The supercells' electrons are smeared by 0.2 eV, which weakens any anomaly that comes from the Fermi surface.", "Wavevectors q are in the reciprocal axes of the conventional cell.", "The values leave out spin–orbit coupling.", "The remaining notes are on the crystal's structure and ground state.", "r²SCAN puts grey tin, the reference for Sn, about 0.1 eV per atom too far below white tin, the metal (against the real difference in Mehl et al., arXiv:2010.07168). So a metal's formation energy can be about 0.1 eV too high for each Sn atom, as our fit to measured intermetallics also finds, with a wide scatter. That changes its energy above the hull only where elemental Sn is a competing phase."], "caution": "Some of these results are doubtful; see the notes after them.", "structure": {"cell": {"a": 5.496, "b": 47.866, "c": 4.269}, "sites": [["Cu", "4c", 0, 0.0301, 0.25], ["Cu", "4c", 0, 0.1291, 0.25], ["Cu", "4c", 0, 0.2295, 0.25], ["Cu", "4c", 0, 0.3298, 0.25], ["Cu", "4c", 0, 0.4306, 0.25], ["Cu", "8g", 0.2366, 0.9843, 0.25], ["Cu", "8g", 0.2429, 0.5843, 0.25], ["Cu", "8g", 0.2451, 0.6845, 0.25], ["Cu", "8g", 0.2464, 0.7846, 0.25], ["Cu", "8g", 0.2486, 0.8845, 0.25], ["Sn", "4c", 0, 0.534, 0.25], ["Sn", "4c", 0, 0.6345, 0.25], ["Sn", "4c", 0, 0.7346, 0.25], ["Sn", "4c", 0, 0.8344, 0.25], ["Sn", "4c", 0, 0.9335, 0.25]], "relaxed_in": "r²SCAN", "starting_structure": "a measured one from the Crystallography Open Database"}, "values": {"conductivity_W_per_m_K": null}, "ground_state": {"method": "r²SCAN", "program": "dft", "energy_above_hull_meV_per_atom": 31, "magnetic_order": "none"}, "notes_on_the_results": {"notes": ["The conductivity isn't settled at 600 K, since in displacements as large as thermal motion's the cubic forces are 32.6% of the harmonic ones, and we trust this perturbation theory only up to 30%. The fitted force constants give no imaginary phonon.", "Its phonons' widths are on average 12.0% of their frequencies, where we trust this perturbation theory only up to 8%. The solution itself came to 0.91 W/(m K), as a mean over directions. That and the figures below may be far off, and count as no values. In our tests, crystals that were too anharmonic mostly came out at 0.4 to 0.9 times their measured conductivities, but CuI at 4 times. The force constants were fitted to the forces in 36 randomly displaced supercells, without the long-range forces of Born charges, which need a gap.", "By direction, the solution came to 0.81 W/(m K) along a, 0.88 along b and 1.03 along c. These values by direction aren't settled, since the mesh of phonons is too coarse for them.", "The heat capacity is 2.92 MJ/(m³ K). In displacements as large as classical thermal motion's, the cubic forces are 33% of the harmonic ones. The strongest bonds set that figure, which says little of a loosely held atom. Over all the modes, most of which carry little heat, the phonons' widths are on average 12.0% of their frequencies. Four-phonon collisions make 21% of the scattering of those that carry the heat.", "Half of the heat is carried by phonons below 50 cm⁻¹, and nine tenths below 150, in a spectrum that reaches 221. Half is carried by free paths of over 3.1 nm, in modes that hold 0.84% of the heat capacity. Half is carried by phonons that are faster than 1.9 km/s, and half by those that live longer than 1.5 ps. These medians follow whichever modes still carry the heat, so more scattering can raise them.", "By frequency, in steps of 20 cm⁻¹ from zero, the shares of the heat are 11, 29, 21, 10, 6, 4, 4, 8 and 3%, with 3% above 180. By branch, counted from the lowest at each wavevector, the first 6 carry 8, 11, 17, 5, 5 and 2%, and the other 114 together 51%.", "These are the 8 modes with the largest shares of the heat on this mesh of 150 wavevectors, each with its number of equivalent wavevectors, its frequency, speed and lifetime, and their joint share: branch 3 at q = (0, 1/3, 0), ×2, 9 cm⁻¹, 4.0 km/s, 63 ps, 3.7%; branch 9 at q = (1/5, 1/3, 0), ×4, 51 cm⁻¹, 3.7 km/s, 1.8 ps, 2.5%; branch 2 at q = (0, 1/3, 0), ×2, 6 cm⁻¹, 2.5 km/s, 110 ps, 2.4%; branch 3 at q = (1/5, 1/3, 0), ×4, 31 cm⁻¹, 2.3 km/s, 4.4 ps, 2.4%; branch 9 at q = (1/5, 2/3, 0), ×4, 53 cm⁻¹, 3.6 km/s, 2.1 ps, 2.4%; branch 3 at q = (0, 1/3, 1/5), ×4, 37 cm⁻¹, 2.3 km/s, 2.8 ps, 2.1%; branch 3 at q = (1/5, 2/3, 0), ×4, 32 cm⁻¹, 2.3 km/s, 4.2 ps, 1.9%; branch 2 at q = (0, 1/3, 1/5), ×4, 37 cm⁻¹, 2.2 km/s, 2.6 ps, 1.8%. The modes nearest Γ also stand for the longer waves that the mesh misses, so their shares, and those of the lowest frequencies, depend on the mesh. The four-phonon rates are sampled at random, so the lifetime and share of a mode that is scattered mostly that way can be far off.", "It would be 15% higher without four-phonon scattering, the same with one isotope of each element, and 1% lower by relaxation times, which treat every collision as resisting the flow. Tunnelling between modes gives 54% of it, or 0.49 W/(m K), which is left out of the shares of the heat above. Tunnelling isn't calculated again for any figure in grains, with one isotope or without four-phonon scattering. Our own correction for the longest sound waves, which phono3py's mesh samples poorly, has taken 16% off the conductivity. In grains of 100 nm, whose walls scatter every phonon, it is 0.92 W/(m K), or 101% as much.", "At 600 K its phonons are strongly damped. Heat then also shifts their frequencies, which is left out, and can change the value by a third or more. This cell is nearly made up of copies of a smaller one, whose branches it folds together, so tunnelling's share isn't settled. In our test, on structures that a learned potential relaxed and with its forces, practically pure MgO, Si and AlN in cells of 16 to 64 atoms got 11 to 25% less conductivity than in their own cells, and up to 22% of it counted as tunnelling, against under 1%.", "A separate calculation of its harmonic spectrum, by frozen waves, found no imaginary mode at its own wavevectors."]}, "run_times": {"this_property": ["Drawing of randomly displaced supercells: 3 s on 4 vCPUs (Intel Xeon).", "r²SCAN single point, 32 runs: from 5.9 min (120 atoms, 12 k-points) to 1.8 h (160 atoms, 12 k-points) on 16 vCPUs, summing to 24 h.", "r²SCAN single point, 8 runs: from 20 min (200 atoms, 24 k-points) to 1.9 h (200 atoms, 8 k-points) on 32 vCPUs, summing to 6.2 h.", "phono3py and FourPhonon, phonon Boltzmann transport with three-phonon scattering and randomly sampled four-phonon processes, after a fit of force constants to given forces (40 atoms, 150 three-phonon q-points): 12 min on 16 vCPUs (AMD EPYC).", "Together these used 592 vCPU-hours."]}}